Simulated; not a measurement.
{"formula": "HfTi2Ni2Pd2As4", "space_group": "Pm", "property": "plasma frequency and Fermi velocity", "method": {"name": "r²SCAN", "program": "The DFT code and BoltzTraP2 26.3.1", "known_error": "In our tests on 28 metals, its plasma frequencies missed the measured ones by 13% in the median and were mostly too high, most of all in the magnets Fe and FeSn, at 1.7 and 2.6 times the measured."}, "notes": ["BoltzTraP2 interpolated the bands from 819 irreducible k-points. The sums over the Fermi surface are at 300 K, without spin–orbit coupling. The plasma frequency is Drude's, unscreened. All electrons are taken to have one mean free path λ, which isn't calculated. Correlations that make electrons heavier are left out."], "caution": "Some of these results are doubtful; see the notes after them.", "values": {"plasma_frequency_eV": 1.0, "rms_fermi_velocity_1e5_m_per_s": 2.29, "resistivity_times_mean_free_path_1e-16_ohm_m2": 116, "lowest_plasma_frequency_eV": 0.79, "highest_plasma_frequency_eV": 1.12, "resistivity_times_mean_free_path_along_best_axis_1e-16_ohm_m2": 87.6, "resistivity_times_mean_free_path_along_worst_axis_1e-16_ohm_m2": 187}, "structure": {"cell": {"a": 6.374, "b": 3.738, "c": 7.434, "beta": 91.8}, "sites": [["Hf", "1a", 0, 0, 0], ["Ti", "1a", 0.4999, 0, 0.1225], ["Ti", "1b", 0.9258, 0.5, 0.6249], ["Ni", "1b", 0.3113, 0.5, 0.8731], ["Ni", "1b", 0.8308, 0.5, 0.2524], ["Pd", "1a", 0.0963, 0, 0.3772], ["Pd", "1a", 0.6074, 0, 0.7341], ["As", "1a", 0.2125, 0, 0.695], ["As", "1a", 0.6975, 0, 0.4169], ["As", "1b", 0.2348, 0.5, 0.1879], ["As", "1b", 0.7001, 0.5, 0.9463]], "relaxed_in": "r²SCAN", "starting_structure": "a calculated one from the Open Quantum Materials Database"}, "ground_state": {"method": "r²SCAN", "program": "dft", "energy_above_hull_meV_per_atom": 36, "magnetic_order": "none"}, "notes_on_the_results": {"notes": ["The plasma frequency is 1.12 eV along b, 1.06 at 24° from the normal to the bc plane and 0.79 at 16° from [10−1], with a root mean square of 1.00. On their own k-mesh, these sums have 0.12 states per eV and atom at the Fermi level.", "The resistivity times λ is 87.6 × 10⁻¹⁶ Ω m² along b, 111 at 22° from the normal to the bc plane and 187 at 18° from [10−1], with a harmonic mean of 116.", "In this method it has few carriers, whose number rests on a slight overlap of the bands, so these figures are only rough."]}, "run_times": {"this_property": ["r²SCAN single point with band energies, 5 runs (11 atoms, 252 k-points): from 28 s (bands at 124 k-points) to 56 s (bands at 320 k-points) on 16 vCPUs (Intel Xeon), summing to 3.6 min.", "BoltzTraP2, band interpolation and Boltzmann transport, 3 runs (11 atoms, 4 bands): from 3 s (124 irreducible k-points) to 4 s (819 irreducible k-points) on 4 vCPUs (Intel Xeon), summing to 10 s.", "Together these used 59 vCPU-minutes."]}}